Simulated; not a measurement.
{"formula": "NiI2", "space_group": "R-3m", "property": "relaxed structure and ground state", "method": {"name": "vdW-DF3-opt2", "program": "VASP 6.6.1", "in_general": "The crystal is relaxed with density functional theory in VASP, a plane-wave PAW code, using vdW-DF3-opt2, a nonlocal van der Waals functional, with spin. DFT starts from a learned potential's guess (PET-MAD or PET-OMat) where that lies near the starting structure, and from the starting structure too where the guess goes far. A few collinear magnetic orders are tried wherever a moment survives, and the relaxation keeps the starting symmetry unless such an order lowers it. All this is at 0 K, for perfectly ordered crystals, without zero-point energy, spin–orbit coupling or a Hubbard U. VASP gives the energies, forces and stresses, and our own optimiser moves the atoms and the cell, with the stress corrected for the finite cutoff.", "caveats": ["Spin–orbit coupling, which is left out, may narrow or close this gap. In our tests on 207 iodides, pooled over methods from PBE and r²SCAN to hybrids and G₀W₀, it took 0.2 eV off the gap in the median, and up to 0.5.", "This functional's exchange is a GGA's, which makes a magnetic insulator's gap far too narrow, or closes it. In our test rev-vdW-DF2 gave NiCl₂ 1.0 eV, where HSE06 gave 4.2."]}, "notes": ["This functional's exchange is a GGA's, which makes a magnetic insulator's gap far too narrow, or closes it. In our test rev-vdW-DF2 gave NiCl₂ 1.0 eV, where HSE06 gave 4.2."], "structure": {"cell": {"a": 3.915, "c": 18.877}, "sites": [["Ni", "3a", 0, 0, 0], ["I", "6c", 0, 0, 0.2537]], "relaxed_in": "vdW-DF3-opt2", "starting_structure": "a calculated one from the Materials Project", "before_relaxation": {"space_group": "R-3m", "cell": {"a": 3.955, "c": 21.024}, "sites": [["Ni", "3a", 0, 0, 0], ["I", "6c", 0, 0, 0.2605]]}}, "values": {"volume_Å3_per_atom": 27.84, "density_g_per_cm3": 6.21, "formation_energy_eV_per_atom": -0.124, "band_gap_eV": 0.17, "least_direct_gap_eV": 0.48, "magnetic_order": "antiferromagnetic", "net_spin_moment_μB_per_formula_unit": 0.0, "largest_atomic_spin_moment_μB": 1.17}, "notes_on_the_results": {"notes": ["Relaxed NiI₂: space group R-3m, 3 atoms in the primitive cell, 27.84 Å³ per atom, 6.21 g/cm³", "Neighbours: Ni has 6 I at 2.71 Å [NiI₆ octahedron]. I has 3 Ni at 2.71 Å. The shortest Ni–Ni distance is 3.91 Å.", "The strongest bonds, judged by their lengths, form layers, and the shortest contact between those is I–I at 3.99 Å.", "Formation energy: −0.124 eV per atom, from ferromagnetic fcc Ni (space group Fm-3m) and solid I₂ (space group Cmce).", "Magnetism: antiferromagnetic, with no net moment. Spins are parallel out to 3.91 Å, and opposed in all of the Ni–Ni pairs at 6.69 Å and in none at 6.78 Å. The spins form alternating (001) layers, 6.3 Å apart. The moments within atomic spheres, whose radii are about 0.4 of each atom's shortest bond and so grow with it, are Ni ±1.17, I ±0.21 μB.", "This is the lowest state found from 13 collinear starts. On one structure close to the final one, rougher runs with fewer k-points give the states these energies in meV per Ni, by the share of Ni–Ni pairs that are opposed: this order (none at 3.91 Å and all at 6.69 Å), −49; 2/3 at 3.91 Å and 1/3 at 6.69 Å, −15.8; parallel, 0; 2/3 at 3.91 Å and 2/3 at 6.69 Å, +21. With each relaxed and with the full k-points, this state lies 42 meV per Ni below parallel spins.", "Band gap (vdW-DF3-opt2): 0.17 eV, indirect. The least direct gap is 0.48 eV. That is in the zone of the magnetic cell, which is twice as large as the crystal's primitive cell and folds its bands. Spin–orbit coupling, which is left out, may narrow or close this gap. In our tests on 207 iodides, pooled over methods from PBE and r²SCAN to hybrids and G₀W₀, it took 0.2 eV off the gap in the median, and up to 0.5."]}, "run_times": {"this_calculation": ["VASP, vdW-DF3-opt2 single point, 17 runs (light settings): from 14 s (3 atoms, 196 k-points) to 97 s (6 atoms, 100 k-points, spin-polarised) on 16 vCPUs, summing to 12 min.", "The learned potential PET-OMat, finite-difference Hessian to precondition DFT's relaxation, 9 runs: from 6 s to 12 s (both of those: 3 atoms) on 4 vCPUs (AMD EPYC), summing to 82 s.", "VASP, vdW-DF3-opt2 relaxation, 9 runs: from 98 s (3 atoms, 256 k-points, 4 steps) to 6.5 min (3 atoms, 1,372 k-points, spin-polarised, 3 steps) on 16 vCPUs, summing to 38 min.", "VASP, vdW-DF3-opt2 single point with band energies (6 atoms, 128 k-points, bands at 136 k-points, spin-polarised): 2.9 min on 16 vCPUs (Intel Xeon).", "Together these used 14 vCPU-hours."]}}